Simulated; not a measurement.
{"formula": "AsN2Se2", "space_group": "C2/m", "property": "orbital make-up of the electronic states", "method": {"name": "r²SCAN+rVV10, with Löwdin's projections of the states", "program": "our DFT code", "known_error": "In our tests on 61 crystals, our DFT code and VASP agreed within 0.05 eV on a centre and 1 point on a share nine times in ten, but another choice of orbitals often changes a share by 10 to 60% of itself, and typically moves a centre by 0.1 eV, or by 0.3 for an early metal's d and 0.7 for a metal's p."}, "notes": ["Our DFT code projects the states on free atoms' orbitals, made orthogonal by Löwdin's method, and our own script averages over energy, so counts and shares are approximate.", "A shell's centre is the mean energy of the middle 80% of its filled states, over all its element's atoms, and its marks are the means around their 10% and 90% points. Its count includes its share of the bonds, so a formally empty shell has one too.", "What a shell has below the lowest energy that is counted, as in the 2s bands of N, O and F, is left out, so its count can be short.", "Energies are from the Fermi level, and states are counted down to −12 eV, or −17 for As 4s. A shell may have gaps between its marks, so its centre is a mean and needn't be a level. Weight in a distant band can pull a mark far out, and the centre too.", "Densities of states are of both spins, and are converged to about 5%, except beside narrow peaks and in dips. Those at the Fermi level are averaged over about 0.1 eV, so beside a steep edge they take in its tail.", "The rest of the states lies in shells that aren't named, such as most elements' outer s, or in no orbital, as between the atoms.", "These states are calculated without spin–orbit coupling, which would split Se 4p."], "values": {"filled_shells": {"As 4s": {"electrons_per_atom": 1.8, "centre_eV": -10.92, "lower_mark_eV": -15.2, "upper_mark_eV": -3.3}, "As 4p": {"electrons_per_atom": 2.4, "centre_eV": -4.24, "lower_mark_eV": -5.9, "upper_mark_eV": -2.4}, "N 2p": {"electrons_per_atom": 3.0, "centre_eV": -6.63, "lower_mark_eV": -8.5, "upper_mark_eV": -5.3}, "Se 4p": {"electrons_per_atom": 4.2, "centre_eV": -2.55, "lower_mark_eV": -5.8, "upper_mark_eV": -0.6}}, "states_at_the_fermi_level_per_eV_per_atom": 0.38, "mean_states_per_eV_per_atom_in_ranges_from_the_fermi_level": {"−1.5 to 0 eV": 0.4, "−0.3 to 0 eV": 0.3, "0 to 0.3 eV": 0.27, "0 to 1.5 eV": 0.13}, "shares_at_the_fermi_level_percent": {"Se 4p": 78, "As 4s": 18, "As 4p": 2, "the rest": 2}, "states_at_the_fermi_level_per_eV_per_atom_of_its_element": {"As 4s": 0.34, "As 4p": 0.029, "N 2p": 0.004, "Se 4p": 0.74}}, "structure": {"cell": {"a": 6.27, "b": 3.587, "c": 10.023, "beta": 96.21}, "sites": [["As", "2a", 0, 0, 0], ["N", "4i", 0.0501, 0, 0.4586], ["Se", "4i", 0.3602, 0, 0.1564]], "relaxed_in": "r²SCAN+rVV10", "starting_structure": "a calculated one from the Alexandria database"}, "ground_state": {"method": "r²SCAN+rVV10", "program": "our DFT code", "energy_above_hull_meV_per_atom": 84, "magnetic_order": "none"}, "notes_on_the_results": {"notes": ["Within 1.5 eV of the Fermi level the density of states, per eV and atom and averaged over about 0.1 eV, is highest (0.63) at −1.20 eV. It stays above half of that from −2.23 to −0.48 eV, which reaches beyond those 1.5 eV. Within 1.5 eV of the Fermi level it is lowest (0.000) at the upper end of that range."]}, "run_times": {"this_property": ["Our DFT code, r²SCAN+rVV10 single point with density of states (5 atoms, 484 k-points, 3,087-point k-mesh for the density of states): 12 s on 16 vCPUs (AMD EPYC)."]}}